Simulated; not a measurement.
{"material": "amorphous Ga₁O₁.₂₉N₀.₁₄ on GaN", "family": "amorphous insulators on GaN and silicon carbide", "design": {"channel": "GaN", "host": "Ga", "guest": null, "share": 0.1, "nitrogen": 0.1}, "what": "one cell of amorphous Ga₁O₁.₂₉N₀.₁₄", "formula": "Ga51N7O66", "method": "Quenched from the melt with the learned potential PET-MAD, which also gave the vibrations, and relaxed with its cell in r²SCAN (our DFT code). The gap with vibrations is from one snapshot, so its difference from the gap at rest is noisy. A gap is at Γ. It passes over one filled level for every 20 anions, and up to as many empty ones that are spread over fewer than ten atoms. The optical permittivity is from r²SCAN in VASP.", "check_against_measurements": {"summary": "Barriers for holes were compared with 18 photoemission values from three groups, mostly of simple oxides on GaN. A change of insulator within one group's values was 0.63 eV off, against 1.03 eV for predicting no change, but among the metal oxides alone it was hardly better than predicting no change. Barriers for electrons failed the same check (1.6 eV off, no better than no change), and oxynitrides, the interface's own dipole and the other properties are unchecked.", "properties": {"barrier for holes": {"bar": "missed, with an error in a change of 0.63 eV, where 0.5 was allowed and predicting no change gives 1.03", "least_change_taken_as_resolved": "0.65 eV"}}, "failed": {"barrier for electrons": "an error in a change of 1.63 eV, against a bar of 0.50 and 1.60 for predicting no change"}}, "known_limit": "Against 12 measured cases on GaN and SiC, ten of this method's conduction edges were within about 0.8 eV, as often high as low. MgO's was about 3 eV too low, and that of an oxide of Al and Ti 1.5 eV too high. So a change in the barrier for electrons between insulators was no better than predicting none.", "caveats": ["By our own rule, a cell is partly crystallised if its cations' strongest Bragg peak is over half a perfect crystal's. Glassy ones have 0.15 to 0.4 of it, and some lie between.", "The hybrid's gaps of these glasses can miss those of real films by about 2 eV either way. Silica's is 9.9 eV against a measured 8.9 (Afanas'ev and Stesmans, 2000), and MgO's barriers on GaN are 2.3 eV for holes and 0.1 for electrons, against a measured 1.2 and 2.8 (Supardan and colleagues, 2019)."], "quench_ps": 14.7, "partly_crystallised": false, "density_g_cm3": 5.04, "optical_permittivity_zz": 3.649, "gap_ev": {"r2scan": 2.362, "hse06": 3.371, "dielectric_dependent_pbe0": 4.319, "dielectric_dependent_pbe0_with_vibrations": 4.271}, "cations": {"Ga": {"anions_around": 4.373, "median_bond_angstrom": 1.886}}, "largest_force_left_ev_angstrom": 0.02, "structure_from_learned_potential": {"lattice_angstrom": [[11.56, 0.0, 0.0], [0.0, 11.56, 0.0], [0.0, 0.0, 11.56]], "sites_fractional": [["Ga", 0.9861, 0.536, 0.5071], ["Ga", 0.5138, 0.765, 0.7781], ["O", 0.5425, 0.6224, 0.8465], ["Ga", 0.2564, 0.1808, 0.7483], ["N", 0.9434, 0.5707, 0.659], ["O", 0.2696, 0.0389, 0.2215], ["O", 0.5954, 0.5404, 0.4874], ["Ga", 0.8347, 0.8574, 0.1261], ["Ga", 0.1898, 0.149, 0.3112], ["O", 0.7439, 0.5026, 0.2618], ["Ga", 0.1868, 0.5317, 0.9455], ["O", 0.4069, 0.2505, 0.9288], ["Ga", 0.6365, 0.4884, 0.8467], ["O", 0.9591, 0.2442, 0.0687], ["N", 0.5719, 0.6332, 0.1125], ["O", 0.1928, 0.8875, 0.0249], ["Ga", 0.4094, 0.392, 0.8522], ["Ga", 0.2215, 0.8822, 0.7662], ["O", 0.7504, 0.5252, 0.9868], ["Ga", 0.0112, 0.3394, 0.1824], ["O", 0.6814, 0.1144, 0.6851], ["O", 0.1569, 0.5553, 0.7859], ["O", 0.5407, 0.9385, 0.2692], ["O", 0.1262, 0.9233, 0.636], ["Ga", 0.768, 0.0563, 0.5684], ["Ga", 0.3043, 0.3543, 0.2818], ["O", 0.8269, 0.6969, 0.1333], ["O", 0.97, 0.6486, 0.9227], ["Ga", 0.2931, 0.7714, 0.071], ["O", 0.6706, 0.3204, 0.107], ["O", 0.4384, 0.1459, 0.7086], ["Ga", 0.9677, 0.8908, 0.6199], ["Ga", 0.7502, 0.5362, 0.4187], ["Ga", 0.2687, 0.5632, 0.4544], ["O", 0.9504, 0.8649, 0.4654], ["Ga", 0.499, 0.446, 0.575], ["O", 0.3578, 0.5188, 0.5897], ["O", 0.7114, 0.9313, 0.4853], ["Ga", 0.0366, 0.2655, 0.9216], ["Ga", 0.2208, 0.467, 0.6702], ["O", 0.0312, 0.0415, 0.1736], ["O", 0.7866, 0.0865, 0.1322], ["O", 0.3045, 0.938, 0.4486], ["Ga", 0.7901, 0.6717, 0.6756], ["O", 0.653, 0.2488, 0.855], ["Ga", 0.4629, 0.6111, 0.9868], ["O", 0.8896, 0.2876, 0.2853], ["Ga", 0.2791, 0.2724, 0.0326], ["O", 0.173, 0.6641, 0.0381], ["O", 0.6575, 0.7468, 0.3421], ["N", 0.983, 0.4886, 0.1321], ["O", 0.5303, 0.916, 0.8413], ["Ga", 0.8818, 0.4314, 0.7287], ["Ga", 0.8884, 0.2827, 0.4448], ["O", 0.9475, 0.4028, 0.8743], ["Ga", 0.5518, 0.7751, 0.216], ["O", 0.4858, 0.802, 0.4742], ["O", 0.161, 0.3746, 0.9767], ["O", 0.1166, 0.7872, 0.8281], ["Ga", 0.9177, 0.51, 0.9878], ["Ga", 0.7075, 0.6804, 0.0225], ["Ga", 0.8054, 0.8143, 0.4071], ["O", 0.1485, 0.292, 0.2508], ["Ga", 0.6044, 0.7019, 0.5065], ["O", 0.2744, 0.0292, 0.8124], ["Ga", 0.5588, 0.9361, 0.4257], ["Ga", 0.0181, 0.9324, 0.3121], ["O", 0.7719, 0.68, 0.5081], ["O", 0.8546, 0.274, 0.7058], ["O", 0.4039, 0.7564, 0.9637], ["O", 0.24, 0.7117, 0.4804], ["O", 0.1323, 0.8346, 0.268], ["O", 0.0925, 0.0559, 0.3989], ["O", 0.1408, 0.4856, 0.527], ["N", 0.5246, 0.2902, 0.5366], ["O", 0.1002, 0.2196, 0.7694], ["O", 0.7456, 0.5203, 0.7406], ["O", 0.7659, 0.1815, 0.4684], ["O", 0.8479, 0.4309, 0.4921], ["O", 0.7129, 0.7825, 0.906], ["Ga", 0.6311, 0.9536, 0.9552], ["Ga", 0.6112, 0.2023, 0.4282], ["O", 0.5666, 0.0876, 0.0363], ["Ga", 0.9873, 0.1926, 0.661], ["Ga", 0.3943, 0.1823, 0.52], ["Ga", 0.5641, 0.2508, 0.9942], ["O", 0.3729, 0.3154, 0.1484], ["O", 0.9269, 0.1386, 0.8915], ["O", 0.3158, 0.2255, 0.3837], ["Ga", 0.9271, 0.077, 0.0467], ["Ga", 0.8461, 0.8681, 0.865], ["O", 0.2944, 0.3429, 0.7419], ["O", 0.5295, 0.4033, 0.7366], ["O", 0.6689, 0.8841, 0.1032], ["O", 0.5466, 0.428, 0.9664], ["O", 0.3452, 0.5123, 0.9369], ["O", 0.9129, 0.0455, 0.6368], ["O", 0.9315, 0.6091, 0.3748], ["O", 0.2543, 0.1395, 0.5885], ["O", 0.3304, 0.4965, 0.3316], ["Ga", 0.4244, 0.9953, 0.7574], ["Ga", 0.6279, 0.0394, 0.1784], ["O", 0.8635, 0.8927, 0.2756], ["O", 0.6367, 0.1725, 0.2761], ["Ga", 0.3421, 0.8071, 0.5445], ["N", 0.3718, 0.8407, 0.7007], ["Ga", 0.0237, 0.6635, 0.7686], ["O", 0.0193, 0.2525, 0.5206], ["Ga", 0.1706, 0.0265, 0.0938], ["Ga", 0.8932, 0.5777, 0.2253], ["Ga", 0.7703, 0.2327, 0.1962], ["Ga", 0.5745, 0.2353, 0.7021], ["N", 0.8946, 0.7941, 0.7275], ["O", 0.1769, 0.1549, 0.0021], ["O", 0.3758, 0.7903, 0.2106], ["O", 0.5148, 0.0774, 0.4772], ["O", 0.6277, 0.7339, 0.6645], ["Ga", 0.7829, 0.1561, 0.817], ["N", 0.936, 0.8958, 0.0034], ["Ga", 0.0638, 0.7831, 0.9856], ["O", 0.7562, 0.0036, 0.8739], ["Ga", 0.2764, 0.8876, 0.296], ["Ga", 0.1832, 0.0148, 0.5214], ["Ga", 0.6497, 0.4792, 0.1241]]}, "structure_after_r2scan": {"lattice_angstrom": [[11.682, 0.175, -0.27], [0.175, 11.263, 0.028], [-0.27, 0.028, 11.803]], "sites_fractional": [["Ga", 0.9665, 0.5484, 0.5075], ["Ga", 0.5267, 0.7712, 0.7737], ["O", 0.5342, 0.6268, 0.8441], ["Ga", 0.2456, 0.1878, 0.7417], ["N", 0.938, 0.5695, 0.662], ["O", 0.2655, 0.0207, 0.238], ["O", 0.5902, 0.5398, 0.5022], ["Ga", 0.8439, 0.8604, 0.133], ["Ga", 0.1957, 0.1404, 0.3198], ["O", 0.7418, 0.4931, 0.2528], ["Ga", 0.1908, 0.5314, 0.939], ["O", 0.4091, 0.2501, 0.9273], ["Ga", 0.6373, 0.4953, 0.8458], ["O", 0.9634, 0.2408, 0.0646], ["N", 0.5689, 0.6312, 0.1044], ["O", 0.1888, 0.886, 0.0366], ["Ga", 0.4119, 0.3915, 0.8455], ["Ga", 0.2271, 0.8818, 0.7748], ["O", 0.7495, 0.5305, 0.9881], ["Ga", 0.0061, 0.3306, 0.1852], ["O", 0.6899, 0.1112, 0.6753], ["O", 0.1563, 0.5605, 0.782], ["O", 0.5603, 0.9127, 0.2608], ["O", 0.1297, 0.9293, 0.6471], ["Ga", 0.7715, 0.0587, 0.5573], ["Ga", 0.2958, 0.3497, 0.2781], ["O", 0.8232, 0.6979, 0.1386], ["O", 0.9766, 0.6468, 0.9241], ["Ga", 0.2912, 0.7668, 0.0815], ["O", 0.6726, 0.3119, 0.1031], ["O", 0.4456, 0.1428, 0.6923], ["Ga", 0.9734, 0.8952, 0.6342], ["Ga", 0.7152, 0.546, 0.3991], ["Ga", 0.2596, 0.5688, 0.448], ["O", 0.9726, 0.8592, 0.4847], ["Ga", 0.4906, 0.447, 0.5764], ["O", 0.3482, 0.5243, 0.5849], ["O", 0.7274, 0.929, 0.4714], ["Ga", 0.0398, 0.2623, 0.9251], ["Ga", 0.2166, 0.4779, 0.664], ["O", 0.0312, 0.0393, 0.1738], ["O", 0.7917, 0.0775, 0.1312], ["O", 0.2964, 0.949, 0.4584], ["Ga", 0.7916, 0.6754, 0.6772], ["O", 0.6518, 0.2369, 0.8487], ["Ga", 0.4579, 0.6194, 0.9788], ["O", 0.8911, 0.274, 0.2839], ["Ga", 0.2856, 0.2691, 0.0281], ["O", 0.1773, 0.6567, 0.0402], ["O", 0.6312, 0.6935, 0.3466], ["N", 0.9775, 0.4868, 0.1425], ["O", 0.5325, 0.9204, 0.8423], ["Ga", 0.8809, 0.4356, 0.7395], ["Ga", 0.8817, 0.2927, 0.4389], ["O", 0.9461, 0.4045, 0.883], ["Ga", 0.5328, 0.7429, 0.2263], ["O", 0.4963, 0.8212, 0.4832], ["O", 0.1652, 0.3736, 0.9704], ["O", 0.1185, 0.7932, 0.8341], ["Ga", 0.9171, 0.5137, 0.9957], ["Ga", 0.7004, 0.6949, 0.03], ["Ga", 0.8455, 0.7965, 0.4174], ["O", 0.1457, 0.284, 0.2532], ["Ga", 0.6052, 0.7052, 0.5132], ["O", 0.2795, 0.0372, 0.8115], ["Ga", 0.5747, 0.9379, 0.4136], ["Ga", 0.0219, 0.9395, 0.3079], ["O", 0.7699, 0.686, 0.5113], ["O", 0.8488, 0.2791, 0.7086], ["O", 0.3936, 0.7674, 0.9734], ["O", 0.2781, 0.7271, 0.4475], ["O", 0.1231, 0.8221, 0.276], ["O", 0.0856, 0.0624, 0.4013], ["O", 0.1303, 0.5169, 0.5254], ["N", 0.5209, 0.2904, 0.5331], ["O", 0.0947, 0.225, 0.7704], ["O", 0.7447, 0.5258, 0.7468], ["O", 0.7605, 0.1948, 0.4666], ["O", 0.8388, 0.4495, 0.4657], ["O", 0.7149, 0.7732, 0.8974], ["Ga", 0.6383, 0.9608, 0.9499], ["Ga", 0.6041, 0.2068, 0.4208], ["O", 0.5696, 0.086, 0.0341], ["Ga", 0.9812, 0.2026, 0.6605], ["Ga", 0.3951, 0.1758, 0.5231], ["Ga", 0.5709, 0.2481, 0.9851], ["O", 0.3678, 0.3124, 0.1517], ["O", 0.9314, 0.1341, 0.8891], ["O", 0.3168, 0.2234, 0.3869], ["Ga", 0.9273, 0.0742, 0.0429], ["Ga", 0.8458, 0.8604, 0.871], ["O", 0.292, 0.3473, 0.7364], ["O", 0.5268, 0.4048, 0.7337], ["O", 0.6828, 0.8816, 0.0875], ["O", 0.5529, 0.4242, 0.9566], ["O", 0.3478, 0.5137, 0.9287], ["O", 0.9159, 0.053, 0.6313], ["O", 0.926, 0.641, 0.3729], ["O", 0.2489, 0.1473, 0.5878], ["O", 0.3135, 0.4954, 0.3295], ["Ga", 0.4229, 0.9997, 0.7572], ["Ga", 0.6317, 0.0251, 0.1727], ["O", 0.8706, 0.8881, 0.2849], ["O", 0.6394, 0.1585, 0.2751], ["Ga", 0.3551, 0.8212, 0.5485], ["N", 0.3741, 0.84, 0.7045], ["Ga", 0.0209, 0.6661, 0.7723], ["O", 0.0094, 0.2729, 0.5277], ["Ga", 0.1729, 0.0268, 0.1066], ["Ga", 0.8869, 0.5763, 0.2322], ["Ga", 0.7666, 0.2217, 0.2011], ["Ga", 0.5792, 0.2326, 0.6938], ["N", 0.8969, 0.7973, 0.7331], ["O", 0.181, 0.1511, 0.0081], ["O", 0.3696, 0.7727, 0.2237], ["O", 0.5172, 0.0774, 0.4622], ["O", 0.6333, 0.7396, 0.6666], ["Ga", 0.788, 0.1534, 0.8097], ["N", 0.9358, 0.8916, 0.0087], ["Ga", 0.0672, 0.7834, 0.9879], ["O", 0.7596, 0.0031, 0.8713], ["Ga", 0.2673, 0.8545, 0.3219], ["Ga", 0.1727, 0.0192, 0.5286], ["Ga", 0.6548, 0.4758, 0.1108]]}, "run_times": ["r²SCAN and HSE06 on the channel's crystal in our DFT code (4 atoms): 11 s on 16 vCPUs (Intel Xeon).", "melt, quench and vibrations of the glass with PET-MAD, 6 runs (124 atoms): 2,705 to 3,780 s each on 4 vCPUs (AMD EPYC).", "r²SCAN relaxation of the glass in our DFT code, 6 runs (124 atoms): 162 to 2,187 s each on 16 vCPUs (AMD EPYC, Intel Xeon).", "levels of the glass in our DFT code, once with HSE06 and twice with dielectric-dependent PBE0, 6 runs (124 atoms): 413 to 1,172 s each on 16 vCPUs (AMD EPYC, Intel Xeon).", "melt and quench of the insulator on the channel with PET-MAD, 10 runs (310 atoms): 1,647 to 2,673 s each on 16 vCPUs (AMD EPYC).", "r²SCAN relaxation of the stack in our DFT code, 10 runs (400 atoms): 350 to 1,245 s each on 16 vCPUs (AMD EPYC, Intel Xeon)."]}